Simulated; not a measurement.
{"material": "amorphous SiO₂/largely crystalline HfO₂ with an oxide layer of 50% Al and 50% B", "family": "dipole layers between amorphous silica and largely crystalline hafnia", "design": {"dopant": "Al", "codopant": "B", "share": 50}, "added_cations_1e14_per_cm2": {"Al": 3.63, "B": 3.63}, "method": "Learned potentials made this structure. NEP89 quenched the two films, and PET-MAD relaxed them, and then, with every mass set to 25 u, melted the middle of the stack at 5000 K, held it at 3200 K for 4.5 ps, cooled it to 1400 K in 9 ps and then to 100 K, and relaxed it. r²SCAN at 500 eV (PAW, Γ point, dipole correction) then relaxed it for up to 12 steps, towards 0.12 eV/Å. Atoms tagged 0 stayed where the potentials put them, and those tagged 2 moved as one body. The undoped stacks' and crystalline oxides' values were calculated beforehand in the DFT code, with the same PAW files. A threshold shift is the vacuum step of a blank, which is the same stack with a layer of HfO₂, less this stack's.", "check_against_measurements": "This method missed its check: for six elements, differences between mean shifts were 0.32 V off, where 0.25 was allowed and predicting no change gives 0.44. That supports a large change's direction, and not its size. The other quantities are unchecked. Measured with Al alone, in other stacks: +40 mV for each 10¹⁴/cm² (Suarez-Segovia et al., IEEE Electron Device Letters), and +0.12 V for 0.56 nm of its oxide (Zheng et al., IEEE Transactions on Electron Devices, 2022). No measured shift was compared for B.", "limits": "There is no silicon channel, gate metal or fixed charge, and the layer was put at the interface by hand. The potentials have no explicit long-range electrostatics. PET-MAD's energies favour large dipoles more than r²SCAN's do, so it probably exaggerates differences between layers. The slab's free faces can set its gap. The melt's height is fixed by an assumed volume for each oxide, which the added thickness mostly repeats.", "note": "This is one small glass. Its step scatters from glass to glass by 0.6 to 1.2 V, depending on the layer, so only the mean of many is a prediction. A state's shares are as the DFT code divides it among the atoms, and another division would give other shares.", "zero_of_the_shifts": "The blank only adds HfO₂ to HfO₂, which should shift nothing, yet its vacuum step lies 0.26 ± 0.05 V from that of the stack with no layer, for an unknown cause. So the zero of these shifts is unsure by about that much, and those from the blank were mostly more negative than the measured ones.", "threshold_shift_of_all_cells_V": {"mean": 0.003, "standard_error": 0.094, "cells": 128, "mean_from_the_stack_with_no_layer": 0.268}, "r2SCAN": {"vacuum_step_hafnia_less_silica_eV": -1.226, "slab_gap_eV": 4.331, "highest_filled_state_shares": {"Si": 0.0, "O": 0.94, "Hf": 0.05, "Al": 0.0, "B": 0.01}, "lowest_empty_state_shares": {"Si": 0.0, "O": 0.39, "Hf": 0.61, "Al": 0.0, "B": 0.0}, "threshold_shift_V": -0.866, "largest_force_left_eV_per_angstrom": 0.115, "dopants": {"Al": {"effective_coordination_number": 3.87, "oxygen_bond_angstrom": 1.768, "share_of_its_oxygens_on_Si": 0.15, "share_of_its_oxygens_on_Hf": 0.54}, "B": {"effective_coordination_number": 3.14, "oxygen_bond_angstrom": 1.391, "share_of_its_oxygens_on_Si": 0.23, "share_of_its_oxygens_on_Hf": 0.38}}, "Si_O_Si_bridges": 45, "oxygens_on_one_Si": 7, "O_O_bonds": 0}, "structure_from_the_learned_potentials": {"cell_angstrom": [10.5, 10.5, 29.0], "elements": "Si O Si Si Si O O O O Si O O Si O O O O O Si O O Si O O Si Si O Si O Si O O O O Si O O Si O Si O O O Si Si O Si Si Si O Si O O O Si O O O O O O O O Si O O O O O Si O O O Hf Hf Hf Hf Hf Hf O Hf O Hf O O O O O Hf Hf O O O O Hf O O O Hf O O O O O Hf O O O O Hf Hf Hf Hf O O O O O O O O Hf O Hf O O O Hf O O O O Hf O O O O Hf O Hf O O Hf O O O Al O B O O B Al O O B B O O Al O Al O O", "tags": "11110110001110111110001100100110001001000111100100111100011001000011011112122121111121212221122221111212121121221211221111211221112211222222122211111111111111111111", "positions_angstrom": [[9.375, 8.27, 12.086], [9.015, 9.859, 12.138], [6.388, 7.762, 12.276], [2.162, 7.002, 9.66], [8.864, 7.868, 6.647], [0.019, 1.557, 12.214], [1.175, 5.743, 9.873], [5.533, 2.681, 6.985], [7.373, 4.471, 6.345], [2.384, 2.802, 9.2], [3.81, 0.371, 14.852], [9.452, 4.298, 10.586], [5.159, 4.826, 12.142], [10.433, 10.126, 8.876], [3.899, 9.852, 10.376], [8.886, 1.177, 10.135], [9.448, 7.836, 10.505], [3.346, 1.82, 10.02], [8.039, 7.472, 9.738], [9.747, 3.645, 5.696], [7.304, 3.575, 8.789], [9.928, 2.061, 6.076], [3.718, 8.099, 16.407], [0.22, 8.092, 12.969], [4.35, 5.27, 9.105], [6.373, 3.944, 7.495], [2.375, 7.772, 11.047], [0.784, 9.171, 7.863], [3.167, 4.187, 8.985], [2.164, 4.199, 13.228], [1.023, 4.812, 12.24], [6.188, 0.344, 5.966], [8.029, 0.079, 7.811], [1.421, 7.861, 8.549], [0.561, 4.509, 10.714], [2.064, 2.247, 7.737], [4.922, 0.519, 8.319], [6.249, 1.863, 12.273], [10.311, 8.581, 6.726], [8.949, 4.845, 6.478], [3.718, 6.763, 9.184], [1.882, 4.75, 14.748], [6.585, 8.462, 13.815], [8.482, 4.588, 9.325], [4.532, 0.741, 9.883], [1.906, 10.106, 7.18], [2.13, 1.106, 6.604], [9.103, 0.939, 11.73], [5.07, 1.144, 6.818], [5.334, 5.141, 7.836], [3.475, 8.859, 11.556], [4.8, 8.179, 12.116], [5.744, 1.264, 10.834], [7.676, 5.905, 9.766], [7.746, 10.481, 6.206], [3.649, 1.097, 6.02], [9.071, 6.394, 5.972], [5.038, 5.018, 10.555], [5.953, 3.46, 12.427], [9.815, 1.931, 7.705], [0.899, 1.515, 5.605], [8.634, 6.352, 19.883], [9.45, 4.824, 8.034], [9.256, 0.728, 8.644], [8.181, 7.773, 8.132], [7.981, 8.925, 5.766], [3.699, 4.744, 12.911], [7.852, 1.693, 12.409], [8.751, 1.072, 5.488], [1.645, 8.538, 13.584], [6.872, 8.125, 10.705], [1.107, 3.119, 10.099], [1.503, 6.629, 19.737], [6.954, 9.231, 23.082], [3.308, 6.204, 15.5], [8.704, 6.647, 21.983], [5.201, 1.395, 21.981], [3.208, 5.386, 19.324], [5.202, 6.645, 21.985], [5.497, 3.378, 19.082], [6.956, 4.771, 19.444], [8.034, 9.949, 17.574], [9.746, 2.328, 18.202], [2.432, 10.133, 17.31], [1.7, 0.026, 23.452], [7.732, 7.878, 16.057], [10.457, 5.238, 21.504], [1.789, 9.594, 19.58], [10.453, 9.234, 23.083], [1.702, 6.645, 21.988], [10.449, 10.488, 21.499], [5.293, 5.987, 19.765], [9.752, 6.078, 17.631], [3.45, 10.483, 21.497], [10.453, 3.982, 23.085], [6.954, 2.508, 21.693], [1.7, 2.832, 23.509], [0.88, 1.411, 19.251], [8.446, 7.657, 18.188], [2.588, 7.32, 13.996], [7.029, 5.952, 17.836], [8.704, 8.083, 23.51], [10.227, 0.433, 17.171], [5.202, 0.024, 23.454], [7.079, 10.223, 19.376], [10.454, 7.764, 21.693], [3.854, 5.395, 17.391], [5.572, 1.106, 19.747], [8.7, 0.024, 23.458], [5.258, 7.012, 17.728], [8.704, 1.396, 21.983], [3.453, 9.232, 23.081], [10.292, 10.026, 19.442], [1.702, 8.085, 23.512], [6.078, 6.09, 12.733], [8.228, 7.286, 12.711], [6.954, 10.482, 21.497], [3.452, 7.758, 21.696], [3.639, 1.87, 18.671], [10.4, 8.445, 18.139], [6.345, 8.468, 18.612], [1.972, 8.155, 18.08], [10.452, 2.516, 21.69], [0.089, 5.271, 15.987], [8.601, 8.946, 19.884], [6.953, 7.758, 21.694], [8.699, 5.274, 23.455], [7.269, 6.514, 14.666], [8.748, 1.042, 19.738], [2.526, 9.573, 12.686], [5.202, 2.832, 23.507], [3.449, 5.231, 21.502], [10.441, 5.205, 19.349], [1.64, 4.163, 19.301], [6.95, 5.232, 21.499], [3.452, 2.509, 21.694], [5.2, 5.273, 23.457], [3.451, 3.98, 23.085], [8.704, 2.833, 23.511], [1.7, 1.397, 21.979], [5.427, 6.258, 15.525], [5.203, 8.083, 23.508], [6.953, 3.98, 23.083], [1.702, 5.275, 23.464], [1.37, 9.369, 15.021], [0.576, 1.452, 14.529], [0.107, 0.105, 15.446], [0.124, 3.661, 17.049], [5.135, 0.487, 14.64], [8.86, 3.8, 19.295], [6.018, 10.482, 15.541], [4.888, 2.144, 19.096], [7.311, 9.415, 15.207], [1.998, 2.61, 13.062], [1.574, 6.625, 16.592], [0.858, 1.842, 13.282], [8.707, 0.421, 16.792], [8.898, 5.453, 14.975], [8.834, 10.356, 15.342], [2.409, 0.643, 18.754], [5.534, 1.092, 13.463], [3.107, 9.668, 15.796], [3.62, 7.444, 18.887], [8.281, 1.741, 17.006]]}, "structure_after_r2SCAN": {"cell_angstrom": [10.5, 10.5, 29.0], "elements": "Si O Si Si Si O O O O Si O O Si O O O O O Si O O Si O O Si Si O Si O Si O O O O Si O O Si O Si O O O Si Si O Si Si Si O Si O O O Si O O O O O O O O Si O O O O O Si O O O Hf Hf Hf Hf Hf Hf O Hf O Hf O O O O O Hf Hf O O O O Hf O O O Hf O O O O O Hf O O O O Hf Hf Hf Hf O O O O O O O O Hf O Hf O O O Hf O O O O Hf O O O O Hf O Hf O O Hf O O O Al O B O O B Al O O B B O O Al O Al O O", "tags": "11110110001110111110001100100110001001000111100100111100011001000011011112122121111121212221122221111212121121221211221111211221112211222222122211111111111111111111", "positions_angstrom": [[9.296, 8.233, 12.041], [8.929, 9.815, 12.082], [6.347, 7.731, 12.241], [2.152, 6.982, 9.645], [8.864, 7.868, 6.647], [-0.026, 1.477, 12.2], [1.161, 5.726, 9.854], [5.533, 2.681, 6.985], [7.373, 4.471, 6.345], [2.384, 2.802, 9.2], [3.74, 0.284, 14.823], [9.428, 4.293, 10.582], [5.114, 4.771, 12.127], [10.433, 10.126, 8.876], [3.852, 9.849, 10.366], [8.857, 1.178, 10.126], [9.411, 7.802, 10.47], [3.345, 1.824, 10.024], [7.997, 7.458, 9.716], [9.747, 3.645, 5.696], [7.304, 3.575, 8.789], [9.928, 2.061, 6.076], [3.582, 7.981, 16.291], [0.139, 8.047, 12.906], [4.35, 5.27, 9.105], [6.373, 3.944, 7.495], [2.341, 7.751, 11.03], [0.784, 9.171, 7.863], [3.167, 4.187, 8.985], [2.118, 4.087, 13.185], [1.004, 4.736, 12.204], [6.188, 0.344, 5.966], [8.029, 0.079, 7.811], [1.421, 7.861, 8.549], [0.538, 4.487, 10.677], [2.064, 2.247, 7.737], [4.922, 0.519, 8.319], [6.209, 1.825, 12.261], [10.311, 8.581, 6.726], [8.949, 4.845, 6.478], [3.718, 6.763, 9.184], [1.78, 4.604, 14.697], [6.516, 8.406, 13.786], [8.472, 4.589, 9.318], [4.514, 0.726, 9.878], [1.906, 10.106, 7.18], [2.13, 1.106, 6.604], [9.046, 0.897, 11.717], [5.07, 1.144, 6.818], [5.334, 5.141, 7.836], [3.436, 8.841, 11.539], [4.759, 8.15, 12.081], [5.743, 1.229, 10.81], [7.64, 5.892, 9.744], [7.746, 10.481, 6.206], [3.649, 1.097, 6.02], [9.071, 6.394, 5.972], [5.019, 4.984, 10.548], [5.929, 3.422, 12.416], [9.815, 1.931, 7.705], [0.899, 1.515, 5.605], [8.403, 6.225, 19.73], [9.45, 4.824, 8.034], [9.256, 0.728, 8.644], [8.181, 7.773, 8.132], [7.981, 8.925, 5.766], [3.653, 4.661, 12.902], [7.808, 1.646, 12.422], [8.751, 1.072, 5.488], [1.571, 8.453, 13.515], [6.818, 8.11, 10.663], [1.079, 3.098, 10.063], [1.264, 6.511, 19.572], [6.701, 9.116, 22.918], [3.183, 6.074, 15.383], [8.451, 6.532, 21.82], [4.948, 1.28, 21.817], [2.993, 5.252, 19.178], [4.949, 6.529, 21.821], [5.269, 3.271, 18.93], [6.746, 4.65, 19.291], [7.849, 9.891, 17.399], [9.594, 2.224, 18.129], [2.29, 10.018, 17.223], [1.448, -0.089, 23.288], [7.654, 7.765, 15.972], [10.204, 5.123, 21.34], [1.555, 9.449, 19.45], [10.2, 9.118, 22.919], [1.449, 6.53, 21.824], [10.196, 10.372, 21.335], [5.084, 5.882, 19.611], [9.553, 5.97, 17.484], [3.198, 10.368, 21.333], [10.2, 3.866, 22.921], [6.701, 2.393, 21.529], [1.447, 2.717, 23.345], [0.707, 1.286, 19.216], [8.254, 7.53, 18.058], [2.471, 7.196, 13.878], [6.83, 5.826, 17.69], [8.451, 7.967, 23.346], [10.104, 0.317, 17.116], [4.949, -0.092, 23.29], [6.859, 10.121, 19.207], [10.201, 7.649, 21.529], [3.657, 5.263, 17.252], [5.34, 0.989, 19.572], [8.448, -0.091, 23.294], [5.057, 6.897, 17.619], [8.451, 1.281, 21.819], [3.2, 9.116, 22.918], [10.071, 9.893, 19.304], [1.449, 7.97, 23.348], [6.009, 6.052, 12.694], [8.143, 7.25, 12.647], [6.702, 10.366, 21.334], [3.199, 7.642, 21.532], [3.405, 1.768, 18.528], [10.188, 8.32, 17.996], [6.138, 8.385, 18.415], [1.755, 8.03, 17.944], [10.199, 2.4, 21.526], [-0.057, 5.163, 15.888], [8.363, 8.841, 19.73], [6.701, 7.643, 21.53], [8.447, 5.158, 23.291], [7.139, 6.407, 14.612], [8.524, 0.931, 19.573], [2.473, 9.521, 12.675], [4.95, 2.716, 23.343], [3.196, 5.116, 21.338], [10.231, 5.078, 19.195], [1.427, 4.039, 19.24], [6.697, 5.117, 21.335], [3.199, 2.393, 21.53], [4.948, 5.158, 23.293], [3.198, 3.865, 22.921], [8.451, 2.717, 23.347], [1.447, 1.282, 21.816], [5.291, 6.165, 15.433], [4.95, 7.968, 23.344], [6.7, 3.864, 22.919], [1.449, 5.16, 23.3], [1.291, 9.254, 14.962], [0.56, 1.343, 14.506], [0.043, -0.005, 15.397], [-0.005, 3.614, 17.044], [5.058, 0.431, 14.583], [8.631, 3.682, 19.164], [5.97, 10.448, 15.46], [4.656, 2.04, 18.939], [7.237, 9.329, 15.19], [1.969, 2.5, 13.013], [1.401, 6.529, 16.447], [0.826, 1.738, 13.256], [8.597, 0.342, 16.659], [8.772, 5.343, 14.849], [8.78, 10.252, 15.231], [2.216, 0.507, 18.673], [5.42, 1.06, 13.406], [3.01, 9.57, 15.73], [3.388, 7.299, 18.757], [8.221, 1.682, 16.825]]}, "run_times": ["melt and quench of 2 cells with the learned potential PET-MAD, 64 runs (164 atoms): 2,103 to 6,297 s each on 4 vCPUs (AMD EPYC, Intel Xeon).", "r²SCAN relaxation, 128 runs (164 atoms): 118 to 925 s each on 16 vCPUs (AMD EPYC, Intel Xeon).", "HSE06 single point, 4 runs (164 atoms): 369 to 558 s each on 16 vCPUs (AMD EPYC)."]}